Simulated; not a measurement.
{"formula": "Ba3ScTe5", "space_group": "P6_3/mcm", "property": "orbital make-up of the electronic states", "method": {"name": "r²SCAN+rVV10, with Löwdin's projections of the states", "program": "our DFT code", "known_error": "In our tests on 61 crystals, our DFT code and VASP agreed within 0.05 eV on a centre and 1 point on a share nine times in ten, but another choice of orbitals often changes a share by 10 to 60% of itself, and typically moves a centre by 0.1 eV, or by 0.3 for an early metal's d and 0.7 for a metal's p."}, "notes": ["Our DFT code projects the states on free atoms' orbitals, made orthogonal by Löwdin's method, and our own script averages over energy, so counts and shares are approximate.", "A shell's centre is the mean energy of the middle 80% of its filled states, over all its element's atoms, and its marks are the means around their 10% and 90% points. Its count includes its share of the bonds, so a formally empty shell has one too.", "Energies are from the Fermi level, and states are counted down to −17 eV. A shell may have gaps between its marks, so its centre is a mean and needn't be a level. Weight in a distant band can pull a mark far out, and the centre too.", "Densities of states are of both spins, and are converged to about 5%, except beside narrow peaks and in dips. Those at the Fermi level are averaged over about 0.1 eV, so beside a steep edge they take in its tail.", "The rest of the states lies in shells that aren't named, such as most elements' outer s, or in no orbital, as between the atoms. Most metals' empty p shells aren't projected on, so their neighbours' counts and shares take in part of that weight.", "The empty d shell of Ba is projected on for the shares, and not for the counts.", "The d shells of Ba and Sc are wide enough to take in part of the neighbours' states, so their weight in the filled states and at the Fermi level can be too high.", "These states are calculated without spin–orbit coupling, which would split Ba 5p and Te 5p."], "caution": "Some of these results are doubtful; see the notes after them.", "structure": {"cell": {"a": 10.137, "c": 6.92}, "sites": [["Ba", "6g", 0.388, 0, 0.25], ["Sc", "2b", 0, 0, 0], ["Te", "4d", "1/3", "2/3", 0], ["Te", "6g", 0.7637, 0, 0.25]], "relaxed_in": "r²SCAN+rVV10", "starting_structure": "a calculated one from the Open Quantum Materials Database"}, "values": {"filled_shells": {"Ba 5p": {"electrons_per_atom": 6.0, "centre_eV": -13.91, "lower_mark_eV": -14.2, "upper_mark_eV": -13.3}, "Sc 3d": {"electrons_per_atom": 1.6, "centre_eV": null, "lower_mark_eV": null, "upper_mark_eV": -1.7}, "Te 5s": {"electrons_per_atom": 1.8, "centre_eV": -10.95, "lower_mark_eV": -11.8, "upper_mark_eV": -10.0}, "Te 5p": {"electrons_per_atom": 5.1, "centre_eV": -2.57, "lower_mark_eV": -4.0, "upper_mark_eV": -1.3}}, "states_at_the_fermi_level_per_eV_per_atom": 0.15, "mean_states_per_eV_per_atom_in_ranges_from_the_fermi_level": {"−1.5 to 0 eV": 0.28, "−0.3 to 0 eV": 0.063, "0 to 0.3 eV": 0.1, "0 to 1.5 eV": 0.43}, "shares_at_the_fermi_level_percent": {"Te 5p": 80, "Ba 5d": 10, "Sc 3d": 5, "Te 5s": 2, "the rest": 3}, "states_at_the_fermi_level_per_eV_per_atom_of_its_element": {"Ba 5d": 0.046, "Sc 3d": 0.06, "Te 5s": 0.005, "Te 5p": 0.21}}, "ground_state": {"method": "r²SCAN+rVV10", "program": "our DFT code", "energy_above_hull_meV_per_atom": 0, "magnetic_order": "none"}, "notes_on_the_results": {"notes": ["Part of Sc 3d lies far down, among the s bands, which pull its lower mark down to −7.5 eV, and can pull its centre too, which comes out at −2.78 eV, so neither is given as a value.", "Averaged over about 0.1 eV, the curve that gives the ranges' means has 0.063 at its own Fermi level, so the figures at the Fermi level depend much on how the states are smeared and sampled.", "Within 1.5 eV of the Fermi level the density of states, per eV and atom and averaged over about 0.1 eV, is highest (1.65) at +1.30 eV. It stays above half of that from +1.18 to +1.48 eV. Within 1.5 eV of the Fermi level it is lowest (0.063) at −0.10 eV."]}, "run_times": {"this_property": ["Our DFT code, r²SCAN+rVV10 single point with density of states, 2 runs (18 atoms, 80 k-points, 640-point k-mesh for the density of states): 54 to 61 s each on 16 vCPUs (AMD EPYC).", "Of these, the runs added for the analysis of the shells (methods run: r²SCAN+rVV10) used 16 vCPU-minutes.", "Of these, the runs added for the analysis of the Fermi level (methods run: r²SCAN+rVV10) used 14 vCPU-minutes.", "A calculation may also rest on runs that weren't added for it."]}}